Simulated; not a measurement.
{"formula": "InF", "space_group": "Pnma", "property": "electric field gradients and quadrupole couplings", "method": {"name": "r²SCAN+rVV10", "program": "dft", "known_error": "In our tests on 74 crystals, 83 quadrupole couplings of various elements lay typically 10% from the measured ones, and within 25% four times in five, though small ones can be far off."}, "notes": ["The gradients are for atoms at rest. Vzz is the tensor's principal value of largest size. A coupling is the size of eQVzz/h, for the isotope's tabulated quadrupole moment Q (Stone, IAEA, INDC(NDS)-0833, 2021).", "Spin–orbit coupling is left out, which can move the gradients at and beside In. In our tests it moved some heavy elements' by next to nothing, and Bi's in Bi₂Se₃ by over half."], "caution": "Some of these results are doubtful; see the notes after them.", "values": {"sites": {"In": {"Vzz_1e21_V_per_m2": -11.0, "asymmetry": 0.37, "Vzz_axis": "at 32° to its shortest bond (to F)", "isotope": "115In", "quadrupole_coupling_size_MHz": 206, "highest_NQR_line_MHz": 34.0}, "F": {"Vzz_1e21_V_per_m2": -4.38, "asymmetry": 0.49}}}, "structure": {"cell": {"a": 4.664, "b": 4.092, "c": 7.914}, "sites": [["In", "4c", 0.2193, 0.25, 0.1129], ["F", "4c", 0.5204, 0.25, 0.8947]], "relaxed_in": "r²SCAN+rVV10", "starting_structure": "a calculated one from the Alexandria database"}, "ground_state": {"method": "r²SCAN+rVV10", "program": "dft", "energy_above_hull_meV_per_atom": 69, "magnetic_order": "none"}, "notes_on_the_results": {"notes": ["By Löwdin's projections, In's p orbital along the axis of Vzz holds 0.46 electrons, and the two across it 0.34 each on average. These counts move charge from anions to cations, so they compare only between sites with like neighbours, and to about 0.03 electron. In our tests an imbalance of under 0.2 electron followed the gradient poorly.", "At F, a coarser mesh of k-points may change the gradient by up to a quarter, or by 0.04 × 10²¹ V/m² where it is small.", "The remaining notes are on the crystal's structure and ground state.", "Another structure of this formula, one built by analogy with a form of TlF, in space group Pbcm, lies 33 meV per atom below the crystal."]}, "run_times": {"this_property": ["r²SCAN+rVV10 single point with electric field gradients, 2 runs (8 atoms): 18 s (1,200 k-points) and 21 s (2,520 k-points) on 16 vCPUs (Intel Xeon).", "r²SCAN+rVV10 single point (8 atoms, 576 k-points): 33 s on 4 vCPUs (Intel Xeon).", "Together these used 13 vCPU-minutes."]}}